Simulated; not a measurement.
{"formula": "Fe2Pd4Pt3", "space_group": "C2/m", "property": "orbital make-up of the electronic states", "method": {"name": "r²SCAN, with Löwdin's projections of the states", "program": "our DFT code", "known_error": "In our tests on 61 crystals, our DFT code and VASP agreed within 0.05 eV on a centre and 1 point on a share nine times in ten, but another choice of orbitals often changes a share by 10 to 60% of itself, and typically moves a centre by 0.1 eV, or by 0.3 for an early metal's d and 0.7 for a metal's p."}, "notes": ["Our DFT code projects the states on free atoms' orbitals, made orthogonal by Löwdin's method, and our own script averages over energy, so counts and shares are approximate.", "A shell's centre is the mean energy of the middle 80% of its filled states, over all its element's atoms, and its marks are the means around their 10% and 90% points. Its count includes its share of the bonds, so a formally empty shell has one too.", "Energies are from the Fermi level, and states are counted down to −12 eV. A shell may have gaps between its marks, so its centre is a mean and needn't be a level. Weight in a distant band can pull a mark far out, and the centre too.", "Densities of states are of both spins, and are converged to about 5%, except beside narrow peaks and in dips. Those at the Fermi level are averaged over about 0.1 eV, so beside a steep edge they take in its tail.", "The rest of the states lies in shells that aren't named, such as most elements' outer s, or in no orbital, as between the atoms. Most metals' empty p shells aren't projected on, so their neighbours' counts and shares take in part of that weight.", "These states are calculated without spin–orbit coupling, which would split Pt 5d.", "The remaining notes are on the crystal's structure and ground state.", "r²SCAN puts the magnetic metals Cr, Fe and Co too low in energy beside many of their compounds, so one that has been made can seem unstable, most of all where that element is among its competing phases.", "r²SCAN can give a metal moments that are too large, or that the real one lacks, and can choose the wrong order."], "values": {"filled_shells": {"Fe 3d": {"electrons_per_atom": 6.4, "centre_eV": -3.83, "lower_mark_eV": -5.6, "upper_mark_eV": -1.1}, "Pd 4d": {"electrons_per_atom": 9.3, "centre_eV": -3.02, "lower_mark_eV": -5.4, "upper_mark_eV": -0.9}, "Pt 5d": {"electrons_per_atom": 9.0, "centre_eV": -3.26, "lower_mark_eV": -5.6, "upper_mark_eV": -0.8}}, "states_at_the_fermi_level_per_eV_per_atom": 0.79, "mean_states_per_eV_per_atom_in_ranges_from_the_fermi_level": {"−1.5 to 0 eV": 1.2, "−0.3 to 0 eV": 0.87, "0 to 0.3 eV": 0.65, "0 to 1.5 eV": 0.82}, "shares_at_the_fermi_level_percent": {"Pd 4d": 34, "Pt 5d": 28, "Fe 3d": 24, "the rest": 14}, "states_at_the_fermi_level_per_eV_per_atom_of_its_element": {"Fe 3d": 0.84, "Pd 4d": 0.6, "Pt 5d": 0.67}}, "structure": {"cell": {"a": 8.696, "b": 3.901, "c": 8.19, "beta": 109.09}, "sites": [["Fe", "4i", 0.332, 0, 0.7756], ["Pd", "4i", 0.0034, 0, 0.6703], ["Pd", "4i", 0.3342, 0, 0.1073], ["Pt", "2a", 0, 0, 0], ["Pt", "4i", 0.3302, 0, 0.4441]], "relaxed_in": "r²SCAN", "starting_structure": "a calculated one from the Alexandria database"}, "ground_state": {"method": "r²SCAN", "program": "our DFT code", "energy_above_hull_meV_per_atom": 35, "magnetic_order": "ferromagnetic"}, "notes_on_the_results": {"notes": ["Within 1.5 eV of the Fermi level the density of states, per eV and atom and averaged over about 0.1 eV, is highest (1.73) at the lower end of that range. Within 1.5 eV of the Fermi level it is lowest (0.49) at the upper end of that range."]}, "run_times": {"this_property": ["Our DFT code, r²SCAN single point with density of states (9 atoms, 11×11×11 k-mesh, 19×19×19 k-mesh for the density of states, spin-polarised): 5.9 min on 16 vCPUs (AMD EPYC)."]}}